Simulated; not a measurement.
{"formula": "Pd5Te2", "space_group": "C2/c", "property": "relaxed structure and formation energy", "method": {"name": "r²SCAN", "program": "our DFT code", "known_error": "On compounds other than oxides and halides in our tests, it missed measured formation enthalpies by 0.06 eV per atom and volumes by 1.6% on average. Its competing phases and elements may have used any of our builds. Put on one zero, their energies agreed within 0.13 meV per atom in nine of ten, but about one magnetic run in fifty ended in another state."}, "notes": ["The values with spin–orbit coupling rest on a further run, with no atom moved. All the others leave it out. In our tests on six compounds, our DFT code and VASP differed by 0.01 eV per atom on average in the coupling's effect on the formation energy.", "The hull is built from a list of measured and predicted phases of these elements, in the same method. Most of those were relaxed by a learned potential and then loosely by DFT, which in a few left the potential's cell as it was.", "In our tests the cohesive energies of 22 transition metals missed by 0.4 eV per atom on average, and a compound carries its elements' errors in proportion.", "The states at the Fermi level are averaged over about 0.1 eV.", "A label such as Pd1 counts that element's sites, in the structure's order.", "The formation energy is relative to fcc Pd (ferromagnetic in r²SCAN, unlike the real metal; the moments lower that metal by about 10 meV per Pd atom) and trigonal Te."], "structure": {"cell": {"a": 12.973, "b": 4.907, "c": 8.028, "beta": 93.43}, "sites": [["Pd", "4e", 0, 0.1207, 0.25], ["Pd", "8f", 0.0729, 0.389, 0.8931], ["Pd", "8f", 0.2096, 0.2849, 0.1735], ["Te", "8f", 0.1288, 0.2065, 0.6014]], "relaxed_in": "r²SCAN", "before_relaxation": {"source": "a calculated one from the Alexandria database", "space_group": "C2/c", "cell": {"a": 13.299, "b": 5.027, "c": 7.514, "beta": 91.28}, "sites": [["Pd", "4e", 0, 0.1427, 0.25], ["Pd", "8f", 0.0732, 0.366, 0.8955], ["Pd", "8f", 0.2109, 0.2958, 0.1857], ["Te", "8f", 0.1292, 0.1851, 0.579]]}}, "values": {"formation_energy_eV_per_atom": -0.265, "energy_above_hull_meV_per_atom": 40, "cohesive_energy_eV_per_atom": 3.84, "band_gap_eV": 0.0, "states_at_fermi_level_per_eV_per_atom": 0.37, "unenhanced_sommerfeld_coefficient_mJ_per_K2_per_mol_of_atoms": 0.86, "density_g_per_cm3": 10.25, "volume_Å3_per_atom": 18.22, "magnetic_order": "none", "formation_energy_with_spin_orbit_eV_per_atom": -0.253, "band_gap_with_spin_orbit_eV": 0.0, "states_at_fermi_level_with_spin_orbit_per_eV_per_atom": 0.37, "dimensions_of_bonding": 3, "is_polar": false, "nearest_neighbours_Å": {"Pd–Te": 2.65}, "neighbours": {"Pd1": "4 Te (2 at 2.65 and 2 at 3.22 Å) and 8 Pd (6 at 2.81 to 2.94 and 2 at 3.34 Å)", "Pd2": "4 Te (3 at 2.65 to 2.77 and 1 at 3.42 Å) and 8 Pd at 2.81 to 3.34 Å", "Pd3": "3 Te (2 at 2.68 and 1 at 2.76 Å) and 7 Pd at 2.83 to 3.05 Å", "Te": "9 Pd (7 at 2.65 to 2.77 and 2 at 3.22 to 3.42 Å)"}, "lowest_mixture_of_other_formulas": [{"formula": "Pd3Te2", "space_group": "R32", "share_of_atoms": 0.51, "formation_energy_eV_per_atom": -0.398, "structure_is_from": "OQMD"}, {"formula": "Pd5Te", "space_group": "C2/m", "share_of_atoms": 0.49, "formation_energy_eV_per_atom": -0.208, "structure_is_by_analogy": true}], "energy_above_that_mixture_meV_per_atom": 40}, "notes_on_the_results": {"notes": ["DFT reaches this structure both by itself and after a learned potential has taken the relaxation's first steps. No distortion of lower symmetry was looked for, except any that an order of spins or orbitals brings, so the crystal may be unstable against one.", "Through its 4 Te, Pd1 shares faces with 2 Pd, edges with 4 Pd, and corners with 18 Pd (Pd–Te–Pd 56 to 159°). Through its 4 Te, Pd2 shares a face with 1 Pd, edges with 5 Pd, and corners with 19 Pd (Pd–Te–Pd 56 to 161°). Through its 3 Te, Pd3 shares edges with 3 Pd, and corners with 18 Pd (Pd–Te–Pd 67 to 161°).", "Another structure of this formula, one from OQMD in space group C2/m, lies 8 meV per atom below the crystal. That structure has a formation energy of −0.273 eV per atom and 17.5 Å³ per atom, and is listed with 14 atoms in its primitive cell. On its own mesh of k-points, that structure's gap is zero in r²SCAN.", "No lower state came from starting with parallel spins."]}, "run_times": {"relaxation_and_ground_state": ["The learned potential PET-MAD, first guess at the structure, which DFT may not use (14 atoms): 15 s on 4 vCPUs (AMD EPYC).", "Our DFT code, r²SCAN single point, 3 runs (14 atoms): from 15 s (120 k-points, light settings) to 22 s (45 k-points, spin-polarised) on 4 vCPUs (AMD EPYC), summing to 58 s.", "Our DFT code, r²SCAN single point, 3 runs (14 atoms): from 10 s (120 k-points, spin-polarised, light settings) to 24 s (360 k-points) on 16 vCPUs (AMD EPYC), summing to 46 s.", "Our DFT code, r²SCAN relaxation, 3 runs (14 atoms): from 9 s (72 k-points, 2 steps) to 16 s (162 k-points, 5 steps) on 16 vCPUs (AMD EPYC), summing to 37 s.", "Our DFT code, r²SCAN single point with band energies (14 atoms, 200 k-points, bands at 239 k-points): 29 s on 16 vCPUs (AMD EPYC).", "Our DFT code, r²SCAN single point with density of states (14 atoms, 72 k-points, 576-point k-mesh for the density of states): 17 s on 16 vCPUs (AMD EPYC).", "Our DFT code, r²SCAN+SOC single point with density of states (14 atoms, 72 k-points, 576-point k-mesh for the density of states): 59 s on 16 vCPUs (AMD EPYC).", "Together these used 55 vCPU-minutes."]}}